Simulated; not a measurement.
{"formula": "BaAg7Al5", "space_group": "Imm2", "property": "optical response and colour of a metal", "method": {"name": "r²SCAN", "program": "dft", "known_error": "In our tests on 21 metals, its reflectance near 633 nm missed the measured one by 4 percentage points in the median, but by 19 to 28 in copper, TiN and AuAl₂, and in an earlier test by 38 in VN."}, "notes": ["The spectrum is that of independent particles, without local fields or spin–orbit coupling. The free electrons' damping isn't calculated, but taken as 0.1 eV. The transitions between bands are smeared by 0.1 eV, and their lifetimes, which would smooth peaks and dips, are left out.", "A reflectance is a flat surface's at normal incidence, and the colour is that of its mirror reflection in daylight. They and ε are means over polarisations. The film is free-standing and has that mean ε, and the sunlight is AM1.5G. The sphere is far smaller than the wavelength, and a value for a range is a mean over photon energy.", "r²SCAN puts the filled d bands of Ag too high, so any transitions from them begin too low, in a true metal by some tenths of an eV.", "The lowest plasmon is taken as the first energy at which ε₁ rises through zero with an ε₂ under 2, or under 5 if that zero is sharp. The strongest peak of energy loss can lie far higher. Over 8 eV ε₁ often grazes zero, so the plasmon can be many eV wide, and another zero could have counted. Its energy hasn't been tested against measurement."], "structure": {"cell": {"a": 5.402, "b": 9.536, "c": 9.433}, "sites": [["Ba", "2a", 0, 0, 0], ["Ag", "2a", 0, 0, 0.3422], ["Ag", "2a", 0, 0, 0.6498], ["Ag", "2b", 0, 0.5, 0.271], ["Ag", "4d", 0, 0.2798, 0.5061], ["Ag", "4d", 0, 0.3488, 0.998], ["Al", "2b", 0, 0.5, 0.7392], ["Al", "8e", 0.2484, 0.2527, 0.2531]], "relaxed_in": "r²SCAN", "starting_structure": "a calculated one from the Alexandria database"}, "values": {"unscreened_plasma_energy_of_free_electrons_eV": 4.05, "least_unscreened_plasma_energy_over_polarisations_eV": 3.65, "polarisation_of_plasmon_and_onset": "along a", "lowest_plasmon_eV": 8.69, "interband_onset_eV": null, "reflectance_percent": {"450 nm": 64, "550 nm": 66, "633 nm": 68, "650 nm": 69}, "permittivity_at_633_nm": {"ε1": -13, "ε2": 21}, "interband_ε2": {"0.5 eV": 104, "0.75 eV": 65, "1 eV": 52, "1.25 eV": 39, "1.5 eV": 30, "2 eV": 20, "3 eV": 10, "5 eV": 4.7}, "plasmonic_quality_−ε1/ε2_at_633_nm": 0.63, "colour_CIELAB": {"L*": 85, "a*": -1, "b*": 2, "C*": 2}, "sunlight_absorbed_by_an_opaque_piece_percent": 30, "daylight_through_a_10_nm_film_percent": 22, "width_of_hyperbolic_range_eV": 0.0, "absorption_of_a_small_sphere_in_water_um2_per_um3": {"400 to 700 nm": 16, "700 to 1350 nm": 3.7}, "mean_interband_ε2_from_800_to_2500_nm": 53}, "ground_state": {"method": "r²SCAN", "program": "dft", "energy_above_hull_meV_per_atom": 33, "magnetic_order": "none"}, "notes_on_the_results": {"notes": ["The free electrons' plasma energy is 4.05 eV (4.4 along a, 4.1 along b and 3.7 along c). The plasmon is given for light polarised along a, where the crystal conducts best. With the transitions between bands, the lowest plasmon lies at 8.69 eV, where that polarisation's ε₁ rises through zero and ε₂, with the free electrons' part, is 1.7.", "For light polarised along a, the ε₂ of the transitions between bands is already over 1 at 0.3 eV, the lowest energy that is looked at, so no onset is given. A clear window, in which it stays under 1 just above the plasmon, is looked for only where the plasmon lies under 5 eV.", "At 633 nm, depending on the polarisation, it reflects 69% along a, 71% along b and 64% along c, a contrast of 7 points.", "The absorption of a small sphere of it in water has no strong, clear peak between 0.5 and 5 eV, but rises to 110 μm² per μm³ by 5 eV. The sphere's plasmon needs ε₁ near −3.5 and a small ε₂."]}, "run_times": {"this_property": ["r²SCAN single point with independent-particle optics (13 atoms, 256 k-points, 128-point k-mesh for the optics, 157 bands, k·p interpolation between the k-points): 2.6 min on 4 vCPUs (AMD EPYC)."]}}